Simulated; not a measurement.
{"series": "Guests put into the same voids of amorphous TiN, in which only the guest changes", "guest": "Re", "host": "amorphous TiN", "what": "One extra Re atom, put in turn into each cell's roomiest void and the roomiest that lies 4.5 Å or more from that, and the lowest way that was found out of the place in which it comes to rest. That can be the site of a host atom, which it has pushed away. These are single hops, often uphill or with neighbours moving too, and not a path across the film.", "method": "Plane-wave PAW DFT in our DFT code, in neutral cells at the host's own lattice, with a Gaussian smearing of 0.1 eV and no vibrational terms. r²SCAN relaxed the atoms to about 0.025 eV/Å, and ran climbing-image elastic bands to 0.06, at the one k-point (¼, ¼, ¼) and without the program's default test that a top has only one unstable direction. Its energies are single points with a search for lower electronic states, on a shifted 2×2×2 mesh, with a smooth cutoff centred on 510 eV, and are extrapolated to no smearing. PBEsol and RPBE have the same structures, scaled to the host's volume in that functional, with no relaxation or search of their own, so a very low barrier can come out negative. They start from r²SCAN's state, or for a foreign guest from V to Ni afresh, with a moment on it.", "search": "The learned potential PET-MAD-S 1.6 let the guest fall, up to six times, to any lower state that it found within 2 Å or behind a barrier under 0.3 eV. It then pulled it in up to 16 directions until it rested in a well 2 Å or more away, and relaxed up to six of those paths. r²SCAN ran up to four of the lowest. From r²SCAN's start, another learned potential then made bands to up to 32 points around the guest, and r²SCAN ran up to three of the lowest. Where r²SCAN met a lower start, both searches proposed again from there, for up to six rounds in all. r²SCAN's lowest band from the last start that moves the guest 1.8 Å or more is given, with any that ends in a well preferred. In 2 of the voids a like guest's result pointed to a much lower path or site, so its path, or its whole structure with this guest in its place, was tried too, with more rounds from any lower start. ", "definitions": "The solution energy is the cell's with the guest, less the host's and that of an atom of the guest's element. Where the host relaxed to a lower state once the guest was taken out, that state is the reference (host_settled_by_eV). The barrier is the path's top over its start, and the top over the element is the sum of those two. Any settling of the glass along the path counts in its top and end. An element's reference is its crystal, relaxed in each functional: hexagonal close-packed Re. A rate is (kT/h) exp(−barrier/kT), with that prefactor assumed, for a guest that is already at the start. It ignores the hop back, and so is no rate of diffusion. Neighbours lie within 0.45 Å of the sum of the two covalent radii. Charges and volumes are Bader's, and are null where the program warned of unstable basins at or beside the guest, and for Be, whose charges proved erratic. Moments are Hirshfeld's, and in a host that is otherwise no magnet a small one on the cell alone may be an artefact. atoms_near lists those within 3.6 Å of the guest, by their x, y and z from it in Å. band is at the one k-point, and gives each image's distance of the guest from its start in Å, and its energy in eV. Of the other bands, an unfinished one was usually stopped as too high, so its top is no saddle, and one to no well ends under 0.05 eV below its top. band's_warnings are the program's own codes. estimated_change_at_a_relaxed_volume_eV comes from the pressures and the bulk modulus, and isn't included in any value.", "lab_check": "This missed its check. It rests on three loose measurements of Cu's activation energy, with a mark of 25% on average. The last probably includes the energy of solution, and our mean top over the element is 58% under it. We found no value that we could use for amorphous Ta–N, Ta–Si–N, Ti–Si–N, W–N or a carbide. In 32 scored cases in metallic glasses the same barrier was on average 53% off, and too low in all. So these single hops' barriers and rates shouldn't be taken for those of long-range diffusion. No solution energy was checked.", "known_errors": "Sites differ, so in nitrides and carbides a case's mean solution energy has a standard error of about 0.24 eV (34% of its typical size), and its mean barrier one of 0.23 eV (18%). In other hosts those are 0.16 eV (26%) and 0.18 eV (16%). A missed path leaves a barrier too high, and a missed site leaves a solution energy too high and usually its barrier too low. A settling of the glass that no run exposed counts as binding, and leaves a solution energy too low. The later rounds of the search lowered the first round's top by over 0.1 eV in 161 of 791 voids. In 5% of hops the motion across the top is chiefly the host's, so the barrier of the guest's own step may differ. In 15 cases, a search twice as hard from another seed moved 90 solution energies by a mean of 0.24 eV (31% of their mean size): 22 down and 14 up by over 0.1 eV, and at worst by 2.0. It moved 88 barriers by a mean of 0.29 eV (22% of their mean size): 22 down and 24 up by over 0.1 eV, and at worst by 2.5. It moved those 15 cases' mean barriers by a mean of 0.16 eV (12% of their mean size). Going from the one k-point to the mesh moved 1309 barriers of voids and vacancies by a mean of 0.05 eV (5% of their mean size), and a 3×3×3 mesh then moved 16 voids' barriers by a mean of 0.02 eV (1% of their mean size). VASP's r²SCAN, on the same structures, differed from 23 barriers by a mean of 0.005 eV (0.5% of their mean size). The test of a top's order left 13 voids' barriers unchanged, 12 of them in metallic glasses. Three more, in trial cells of nitrides, gave no comparison, as the repeat found a lower start. No larger cell was tried.", "the_host": {"cells": "2 periodic cells with no surface, chosen from four or five for a low energy and no strong Bragg peak, though so small a cell can be partly ordered or demixed. Learned potentials quenched them from the melt (PET-MAD-S 1.6 at about 700 and 2000 K/ps), with springs to keep hot anions from pairing. The learned PET-MAD-S 1.6 annealed each briefly and kept whichever of 340 or more local disturbances, swaps of unlike atoms among them, lowered it, and r²SCAN relaxed it to about zero stress. Such a glass can still settle further, and a deposited film can be more porous, less pure or crystalline.", "atoms_in_a_cell": {"N": 60, "Ti": 60}, "in_r²SCAN_without_spin": {"density_g_cm3": 4.77, "one_cell's_rough_bulk_modulus_GPa": 200, "states_at_the_Fermi_level_per_eV_and_atom": 0.4, "mean_Bader_charges_e": {"N": -1.73, "Ti": 1.73}}}, "over_the_voids": {"solution_energy_eV": {"count": 4, "mean": {"r²SCAN": 1.54, "PBEsol": 1.11, "RPBE": 1.58}, "r²SCAN's_range": [0.82, 2.84], "r²SCAN's_standard_error": 0.47, "methods'_agreement_beyond_0.05_eV": {"on_each_member's_sign": {"agree": 4, "disagree": 0}, "on_each_pair's_order": {"agree": 5, "disagree": 1}}}, "barrier_eV": {"count": 4, "mean": {"r²SCAN": 2.24, "PBEsol": 2.4, "RPBE": 2.11}, "r²SCAN's_range": [1.47, 3.08], "r²SCAN's_standard_error": 0.43, "methods'_agreement_beyond_0.05_eV": {"on_each_member's_sign": {"agree": 4, "disagree": 0}, "on_each_pair's_order": {"agree": 5, "disagree": 1}}}, "top_over_the_element_eV": {"count": 4, "mean": {"r²SCAN": 3.78, "PBEsol": 3.51, "RPBE": 3.69}, "r²SCAN's_range": [3.07, 4.38], "r²SCAN's_standard_error": 0.28, "methods'_agreement_beyond_0.05_eV": {"on_each_member's_sign": {"agree": 4, "disagree": 0}, "on_each_pair's_order": {"agree": 6, "disagree": 0}}}}, "voids": [{"cell": 1, "solution_energy_eV": {"r²SCAN": 0.9, "PBEsol": 0.62, "RPBE": 0.97}, "barrier_eV": {"r²SCAN": 3.08, "PBEsol": 3.03, "RPBE": 2.89}, "top_over_the_element_eV": {"r²SCAN": 3.98, "PBEsol": 3.65, "RPBE": 3.86}, "end_over_start_eV": {"r²SCAN": 1.38, "PBEsol": 1.54, "RPBE": 1.41}, "log10_of_the_hop's_rate_per_s": {"100 °C": {"r²SCAN": -28.7, "PBEsol": -28.0, "RPBE": -26.2, "spread": 2.5}, "400 °C": {"r²SCAN": -9.9, "PBEsol": -9.5, "RPBE": -8.5, "spread": 1.4}}, "in_r²SCAN": {"start's_distance_from_the_void_Å": 0.5, "at_the_start": {"neighbours": {"N": {"count": 4, "shortest_Å": 2.04, "mean_Å": 2.14}, "Ti": {"count": 10, "shortest_Å": 2.5, "mean_Å": 2.9}}, "charge_e": 0.05, "volume_Å³": 17.8, "moment_μB": 0.0, "atoms_near": "N -0.42 -1.98 0.19; N 1.45 0.02 -1.47; N -1.85 0.30 1.07; N -1.61 0.59 -1.52; Ti -1.34 2.11 0.03; Ti 1.09 -2.00 -1.40; Ti 1.31 1.60 1.71; Ti -1.83 -1.54 -1.23; Ti 2.72 -0.28 0.24; Ti -1.44 -1.51 1.99; Ti 1.47 2.15 -1.32; Ti 1.22 -2.44 1.46; N 2.85 1.69 0.23; Ti -1.37 1.21 2.79; N -0.64 -1.69 -2.87; N -0.63 2.88 1.85; N 2.60 0.20 2.32; Ti -3.45 0.55 -0.35; N 2.59 -2.48 -0.08"}, "host_atoms_displaced_over_1_Å_at_the_start": {}, "rise_in_the_cell's_pressure_on_insertion_GPa": 1.54, "estimated_change_at_a_relaxed_volume_eV": {"solution_energy": -0.05, "barrier": -0.03}, "at_the_top": {"neighbours": {"N": {"count": 4, "shortest_Å": 2.1, "mean_Å": 2.19}, "Ti": {"count": 9, "shortest_Å": 2.43, "mean_Å": 2.85}}, "charge_e": 0.2, "volume_Å³": 16.7, "moment_μB": 0.0, "atoms_near": "N 1.94 0.69 0.40; N -0.58 -1.77 1.15; N -0.74 -1.39 -1.58; N -0.35 1.19 1.87; Ti 0.80 -2.24 -0.48; Ti 0.86 2.30 -0.25; Ti -2.23 -1.22 0.03; Ti -1.99 1.59 0.78; N -2.43 0.57 -1.00; Ti 2.11 0.19 -1.70; Ti 1.56 0.68 2.44; Ti -1.09 -0.56 2.77; Ti -1.64 2.21 -1.93; N -2.88 -0.22 1.73; N -1.12 3.25 -0.08; Ti 0.96 -2.46 2.26; N 2.09 -2.05 -2.01; N 2.27 -2.62 0.86"}, "moving_most_across_the_top": "the guest", "at_the_end": {"neighbours": {"N": {"count": 3, "shortest_Å": 2.03, "mean_Å": 2.09}, "Ti": {"count": 9, "shortest_Å": 2.49, "mean_Å": 2.81}}, "charge_e": -0.26, "volume_Å³": 19.8, "moment_μB": 0.0}, "jump_Å": 2.86, "neighbours_left_behind": 9, "other_atoms_that_moved_over_1_Å": [], "band": [[0.0, 0.0], [0.1, 0.15], [0.2, 0.3], [0.4, 0.93], [1.0, 2.08], [1.7, 2.56], [2.0, 2.96], [2.4, 2.48], [2.7, 1.64], [2.9, 1.33]], "other_bands'_tops_eV": ["3.01", "3.01", "3.05", "3.30 (unfinished)", "4.54 (unfinished)"], "proposed_paths_that_gave_no_band": 1, "moved_with_spin": false, "rise_in_the_cell's_pressure_from_start_to_top_GPa": 0.46}}, {"cell": 1, "solution_energy_eV": {"r²SCAN": 2.84, "PBEsol": 2.34, "RPBE": 2.71}, "barrier_eV": {"r²SCAN": 1.54, "PBEsol": 1.77, "RPBE": 1.56}, "top_over_the_element_eV": {"r²SCAN": 4.38, "PBEsol": 4.11, "RPBE": 4.26}, "end_over_start_eV": {"r²SCAN": 1.48, "PBEsol": 1.67, "RPBE": 1.56}, "log10_of_the_hop's_rate_per_s": {"100 °C": {"r²SCAN": -7.9, "PBEsol": -11.0, "RPBE": -8.2, "spread": 3.1}, "400 °C": {"r²SCAN": 1.6, "PBEsol": -0.1, "RPBE": 1.5, "spread": 1.7}}, "in_r²SCAN": {"start's_distance_from_the_void_Å": 1.3, "at_the_start": {"neighbours": {"N": {"count": 4, "shortest_Å": 2.0, "mean_Å": 2.05}, "Ti": {"count": 8, "shortest_Å": 2.54, "mean_Å": 2.78}}, "charge_e": 0.49, "volume_Å³": 16.0, "moment_μB": 0.0, "atoms_near": "N -0.27 -1.98 -0.11; N -1.56 0.09 1.34; N -1.22 0.77 -1.48; N 1.88 0.28 -0.85; Ti 0.11 -0.44 2.50; Ti 0.55 0.67 -2.41; Ti 1.31 -1.84 -1.40; Ti -1.56 -1.25 -1.78; Ti 2.27 1.26 1.05; Ti -0.93 2.07 1.64; Ti -2.85 0.78 -0.27; Ti -0.83 2.81 -1.30; N 0.79 2.89 1.25; N 0.18 -1.31 -3.00; N 2.05 -0.27 2.63; N -2.23 2.80 0.20"}, "host_atoms_displaced_over_1_Å_at_the_start": {"Ti": 1}, "rise_in_the_cell's_pressure_on_insertion_GPa": 1.9, "estimated_change_at_a_relaxed_volume_eV": {"solution_energy": -0.07, "barrier": -0.05}, "at_the_top": {"neighbours": {"N": {"count": 4, "shortest_Å": 2.08, "mean_Å": 2.19}, "Ti": {"count": 8, "shortest_Å": 2.48, "mean_Å": 2.72}}, "charge_e": -0.04, "volume_Å³": 17.1, "moment_μB": 0.0, "atoms_near": "N -0.26 -0.22 2.06; N 0.65 -1.90 -0.77; N 2.14 0.61 -0.06; N -0.14 0.58 -2.21; Ti 1.78 -0.74 1.56; Ti 0.46 2.45 -0.06; Ti -2.02 0.85 -1.21; Ti 1.83 -0.01 -1.95; Ti -2.11 0.10 1.66; Ti -0.75 -1.36 -2.24; Ti -0.73 -2.46 1.11; N -2.50 -1.21 -1.49; N -1.50 2.83 -1.06; Ti 0.16 1.59 2.98; N -2.62 -1.85 1.36; N -3.45 0.84 0.19; N 1.22 2.89 1.72; N 0.98 -2.41 2.45"}, "moving_most_across_the_top": "N, 2.1 Å from the guest", "at_the_end": {"neighbours": {"N": {"count": 4, "shortest_Å": 2.1, "mean_Å": 2.19}, "Ti": {"count": 8, "shortest_Å": 2.47, "mean_Å": 2.73}}, "charge_e": 0.01, "volume_Å³": 17.1, "moment_μB": 0.0}, "jump_Å": 2.34, "neighbours_left_behind": 6, "other_atoms_that_moved_over_1_Å": ["N 1.4", "Ti 1.4"], "band": [[0.0, 0.0], [0.2, 0.27], [0.5, 0.26], [0.8, 0.28], [1.1, 0.31], [1.5, 0.89], [1.8, 1.15], [2.1, 1.29], [2.2, 1.46], [2.3, 1.58], [2.3, 1.51]], "other_bands'_tops_eV": ["1.65", "1.47 (to no well)", "2.06 (unfinished)", "2.27 (unfinished)"], "moved_with_spin": false, "rise_in_the_cell's_pressure_from_start_to_top_GPa": 0.56}}, {"cell": 2, "doubts": ["Some of these results are doubtful; see the notes after them."], "solution_energy_eV": {"r²SCAN": 0.82, "PBEsol": 0.48, "RPBE": 1.09}, "barrier_eV": {"r²SCAN": 2.87, "PBEsol": 3.09, "RPBE": 2.52}, "top_over_the_element_eV": {"r²SCAN": 3.69, "PBEsol": 3.56, "RPBE": 3.62}, "end_over_start_eV": {"r²SCAN": 2.3, "PBEsol": 2.14, "RPBE": 1.88}, "log10_of_the_hop's_rate_per_s": {"100 °C": {"r²SCAN": -25.9, "PBEsol": -28.8, "RPBE": -21.2, "spread": 7.6}, "400 °C": {"r²SCAN": -8.3, "PBEsol": -10.0, "RPBE": -5.7, "spread": 4.3}}, "host_settled_by_eV": {"r²SCAN": 0.33}, "in_r²SCAN": {"start's_distance_from_the_void_Å": 0.6, "at_the_start": {"neighbours": {"N": {"count": 4, "shortest_Å": 2.03, "mean_Å": 2.15}, "Ti": {"count": 10, "shortest_Å": 2.65, "mean_Å": 2.95}}, "charge_e": 0.16, "volume_Å³": 18.4, "moment_μB": 0.0, "atoms_near": "N 1.95 -0.06 -0.55; N -1.52 -1.47 0.29; N 0.34 1.92 0.92; N -0.41 -0.87 -2.05; Ti -1.57 2.11 -0.26; Ti -0.63 -1.79 1.95; Ti -2.35 -0.59 -1.34; Ti -0.53 1.20 2.59; Ti -0.51 1.14 -2.63; Ti 1.43 -1.68 -1.92; Ti -2.75 0.04 1.39; Ti 2.40 -1.86 0.57; Ti 1.34 2.85 -0.47; Ti 3.00 0.83 0.97; N 0.92 -3.11 -0.46; N -0.32 2.98 -1.56; N -1.67 -0.50 2.98; N -2.57 1.32 -1.98; N -2.37 1.91 1.81; N 1.26 -2.39 2.35"}, "host_atoms_displaced_over_1_Å_at_the_start": {}, "rise_in_the_cell's_pressure_on_insertion_GPa": -0.22, "estimated_change_at_a_relaxed_volume_eV": {"solution_energy": 0.01, "barrier": -0.2}, "at_the_top": {"neighbours": {"N": {"count": 2, "shortest_Å": 1.85, "mean_Å": 1.99}, "Ti": {"count": 8, "shortest_Å": 2.43, "mean_Å": 2.9}}, "charge_e": 0.03, "volume_Å³": 19.6, "moment_μB": 0.0, "cell's_moment_μB": 0.4, "atoms_near": "N 0.56 -1.36 1.12; N -1.35 1.64 -0.04; Ti 0.08 1.94 1.45; Ti 2.33 -0.06 -0.81; Ti -1.97 0.09 -1.52; Ti 0.29 -2.63 -0.65; N -0.34 1.16 -2.50; N -1.65 -2.01 -0.96; Ti 1.85 -0.14 2.14; N 1.38 -1.65 -2.22; Ti -2.96 1.07 0.90; N 2.03 1.96 1.90; N 2.77 1.84 -0.95; N -0.54 1.32 3.15; Ti 0.74 -0.18 -3.40; Ti -1.23 2.81 -1.70"}, "moving_most_across_the_top": "the guest", "at_the_end": {"neighbours": {"N": {"count": 4, "shortest_Å": 2.05, "mean_Å": 2.1}, "Ti": {"count": 8, "shortest_Å": 2.49, "mean_Å": 2.83}}, "charge_e": 0.47, "volume_Å³": 16.6, "moment_μB": 0.0}, "jump_Å": 3.1, "neighbours_left_behind": 9, "other_atoms_that_moved_over_1_Å": ["N 1.1"], "band": [[0.0, 0.0], [0.7, 0.36], [0.8, 0.47], [0.8, 1.05], [1.0, 1.95], [1.2, 2.21], [1.9, 3.01], [2.5, 2.6], [2.5, 2.56], [3.0, 2.79], [3.1, 2.37]], "other_bands'_tops_eV": ["3.04", "3.56 (unfinished)", "3.63 (unfinished)"], "moved_with_spin": false, "rise_in_the_cell's_pressure_from_start_to_top_GPa": 2.51}, "notes_on_the_results": {"doubts": ["The host settled by 0.3 eV around this guest, so its cell is no longer quite the one that other guests met."]}}, {"cell": 2, "solution_energy_eV": {"r²SCAN": 1.6, "PBEsol": 1.01, "RPBE": 1.55}, "barrier_eV": {"r²SCAN": 1.47, "PBEsol": 1.7, "RPBE": 1.47}, "top_over_the_element_eV": {"r²SCAN": 3.07, "PBEsol": 2.71, "RPBE": 3.01}, "end_over_start_eV": {"r²SCAN": -0.49, "PBEsol": -0.45, "RPBE": -0.3}, "log10_of_the_hop's_rate_per_s": {"100 °C": {"r²SCAN": -6.9, "PBEsol": -10.1, "RPBE": -6.9, "spread": 3.2}, "400 °C": {"r²SCAN": 2.1, "PBEsol": 0.4, "RPBE": 2.2, "spread": 1.8}}, "in_r²SCAN": {"start's_distance_from_the_void_Å": 1.5, "at_the_start": {"neighbours": {"N": {"count": 5, "shortest_Å": 2.02, "mean_Å": 2.1}, "Ti": {"count": 9, "shortest_Å": 2.66, "mean_Å": 2.82}}, "charge_e": 0.75, "volume_Å³": 14.5, "moment_μB": 0.0, "atoms_near": "N 1.88 0.74 -0.07; N 0.76 -1.55 -1.17; N -1.72 -0.70 -0.99; N -0.26 2.08 -0.29; N -1.06 0.14 1.87; Ti -0.48 -0.59 -2.55; Ti 2.24 -1.43 0.29; Ti -0.79 -2.59 -0.37; Ti 1.13 1.82 -1.76; Ti -0.23 -1.62 2.26; Ti -2.69 -0.37 0.75; Ti -1.58 2.01 1.28; Ti 1.24 2.28 1.25; Ti -1.77 2.06 -1.71; N -0.46 1.30 -3.03; N 1.74 1.05 2.74; N -3.13 1.55 0.04; N 1.68 -2.30 2.08"}, "host_atoms_displaced_over_1_Å_at_the_start": {"Ti": 1}, "rise_in_the_cell's_pressure_on_insertion_GPa": 1.56, "estimated_change_at_a_relaxed_volume_eV": {"solution_energy": -0.05, "barrier": -0.03}, "at_the_top": {"neighbours": {"N": {"count": 3, "shortest_Å": 1.99, "mean_Å": 2.06}, "Ti": {"count": 10, "shortest_Å": 2.55, "mean_Å": 2.84}}, "charge_e": -0.17, "volume_Å³": 18.6, "moment_μB": 0.0, "cell's_moment_μB": 0.4, "atoms_near": "N -0.56 -1.30 -1.40; N 0.34 2.05 -0.06; N -0.06 0.30 2.09; Ti -1.77 -0.85 1.63; Ti 0.21 -2.65 -0.21; Ti -1.24 1.94 1.36; Ti 1.50 1.59 1.57; Ti 1.84 1.55 -1.38; Ti -2.51 -0.43 -1.13; N 2.72 0.64 0.24; Ti -0.93 2.20 -1.57; Ti -0.14 -0.23 -2.91; Ti 0.69 -1.53 2.48; N 2.06 -2.31 -0.78; N -2.57 2.10 -0.20; N 0.54 1.60 -2.87; Ti 3.09 -1.40 0.56; N -0.79 -2.87 1.76; N -2.12 0.82 -2.72"}, "moving_most_across_the_top": "Ti, 2.6 Å from the guest", "at_the_end": {"neighbours": {"N": {"count": 4, "shortest_Å": 2.05, "mean_Å": 2.13}, "Ti": {"count": 8, "shortest_Å": 2.51, "mean_Å": 2.85}}, "charge_e": 0.38, "volume_Å³": 16.7, "moment_μB": 0.0}, "jump_Å": 3.03, "neighbours_left_behind": 8, "other_atoms_that_moved_over_1_Å": ["Ti 2.8", "Ti 1.2", "N 1.0"], "band": [[0.0, 0.0], [0.1, 0.87], [0.1, 0.26], [0.3, 0.92], [0.8, 1.43], [0.9, 1.26], [1.2, 0.83], [1.6, 0.57], [2.6, 0.24], [3.0, -0.19], [3.0, -0.57]], "other_bands'_tops_eV": ["1.98", "2.07 (unfinished)", "4.03 (unfinished)", "4.44 (unfinished)", "4.64 (unfinished)"], "moved_with_spin": false, "rise_in_the_cell's_pressure_from_start_to_top_GPa": 0.44}}], "run_times": ["a search for paths on the learned potential PET-MAD-S 1.6 (121 atoms): 9,313 s on 16 vCPUs (AMD EPYC).", "r²SCAN relaxations and elastic bands in our DFT code, for a guest in a void, 12 runs (121 atoms): 13 to 94 s each on one H100.", "searches for saddles and their ends with a learned potential, and not DFT, 4 runs (121 atoms): 149 to 233 s each on one shared H100.", "a search for paths on the learned potential PET-MAD-S 1.6 (121 atoms): 2,203 s on 4 vCPUs (AMD EPYC).", "searches for lower electronic states, and single points in r²SCAN, PBEsol and RPBE, in our DFT code, 5 runs (120 to 121 atoms): 42 to 130 s each on one H100.", "r²SCAN relaxation of an element's crystal in our DFT code (2 atoms): 13 s on 8 vCPUs (AMD EPYC).", "PBEsol relaxation of an element's crystal in our DFT code (2 atoms): 9 s on 8 vCPUs (AMD EPYC).", "RPBE relaxation of an element's crystal in our DFT code (2 atoms): 10 s on 8 vCPUs (AMD EPYC).", "searches for lower electronic states, and single points in r²SCAN, PBEsol and RPBE, in our DFT code, 2 runs (120 atoms): 33 to 42 s each on one H200."]}